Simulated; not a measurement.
{"formula": "Y2Ag2Zn15", "space_group": "R-3m", "property": "plasma frequency and Fermi velocity", "method": {"name": "r²SCAN", "program": "The DFT code and BoltzTraP2 26.3.1", "known_error": "In our tests on 28 metals, its plasma frequencies missed the measured ones by 13% in the median and were mostly too high, most of all in the magnets Fe and FeSn, at 1.7 and 2.6 times the measured."}, "notes": ["BoltzTraP2 interpolated the bands from 1572 irreducible k-points. The sums over the Fermi surface are at 300 K, without spin–orbit coupling. The plasma frequency is Drude's, unscreened. All electrons are taken to have one mean free path λ, which isn't calculated. Correlations that make electrons heavier are left out."], "structure": {"cell": {"a": 8.941, "c": 13.021}, "sites": [["Y", "6c", 0, 0, 0.3419], ["Ag", "6c", 0, 0, 0.1067], ["Zn", "9d", 0.5, 0, 0.5], ["Zn", "18f", 0.2968, 0, 0], ["Zn", "18h", 0.1619, 0.8381, 0.4872]], "relaxed_in": "r²SCAN", "starting_structure": "a calculated one from the Alexandria database"}, "values": {"plasma_frequency_eV": 4.25, "rms_fermi_velocity_1e5_m_per_s": 5.63, "resistivity_times_mean_free_path_1e-16_ohm_m2": 16.6, "lowest_plasma_frequency_eV": 3.93, "highest_plasma_frequency_eV": 4.83, "resistivity_times_mean_free_path_along_best_axis_1e-16_ohm_m2": 13.0, "resistivity_times_mean_free_path_along_worst_axis_1e-16_ohm_m2": 19.2}, "ground_state": {"method": "r²SCAN", "program": "dft", "energy_above_hull_meV_per_atom": 0, "magnetic_order": "none"}, "notes_on_the_results": {"notes": ["The plasma frequency is 3.93 eV in the ab plane and 4.83 along c, with a root mean square of 4.25. On their own k-mesh, these sums have 0.35 states per eV and atom at the Fermi level.", "The resistivity times λ is 19.2 × 10⁻¹⁶ Ω m² in the ab plane and 13.0 along c, with a harmonic mean of 16.6."]}, "run_times": {"this_property": ["r²SCAN single point with band energies, 9 runs (19 atoms, 175 k-points): from 11 s (bands at 98 k-points) to 3.0 min (bands at 1,572 k-points) on 16 vCPUs, summing to 12 min.", "BoltzTraP2, band interpolation and Boltzmann transport, 5 runs (19 atoms, 6 bands): from 4 s (44 irreducible k-points) to 16 s (1,572 irreducible k-points) on 4 vCPUs (Intel Xeon), summing to 36 s.", "Together these used 3.2 vCPU-hours."]}}